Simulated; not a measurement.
{"formula": "Nb2CuSn", "space_group": "P4/mmm", "property": "orbital make-up of the electronic states", "method": {"name": "r²SCAN, with Löwdin's projections of the states", "program": "our DFT code", "known_error": "In our tests on 61 crystals, our DFT code and VASP agreed within 0.05 eV on a centre and 1 point on a share nine times in ten, but another choice of orbitals often changes a share by 10 to 60% of itself, and typically moves a centre by 0.1 eV, or by 0.3 for an early metal's d and 0.7 for a metal's p."}, "notes": ["Our DFT code projects the states on free atoms' orbitals, made orthogonal by Löwdin's method, and our own script averages over energy, so counts and shares are approximate.", "A shell's centre is the mean energy of the middle 80% of its filled states, over all its element's atoms, and its marks are the means around their 10% and 90% points. Its count includes its share of the bonds, so a formally empty shell has one too.", "Energies are from the Fermi level, and states are counted down to −12 eV, or −17 for Nb 4d, Sn 5s and Sn 5p. A shell may have gaps between its marks, so its centre is a mean and needn't be a level. Weight in a distant band can pull a mark far out, and the centre too.", "Densities of states are of both spins, and are converged to about 5%, except beside narrow peaks and in dips. Those at the Fermi level are averaged over about 0.1 eV, so beside a steep edge they take in its tail.", "The rest of the states lies in shells that aren't named, such as most elements' outer s, or in no orbital, as between the atoms. Most metals' empty p shells aren't projected on, so their neighbours' counts and shares take in part of that weight.", "These states are calculated without spin–orbit coupling, which would split Sn 5p."], "values": {"filled_shells": {"Nb 4d": {"electrons_per_atom": 4.4, "centre_eV": -2.22, "lower_mark_eV": -5.0, "upper_mark_eV": -0.5}, "Cu 3d": {"electrons_per_atom": 9.7, "centre_eV": -3.31, "lower_mark_eV": -4.0, "upper_mark_eV": -2.2}, "Sn 5s": {"electrons_per_atom": 1.2, "centre_eV": -8.64, "lower_mark_eV": -9.8, "upper_mark_eV": -4.7}, "Sn 5p": {"electrons_per_atom": 2.9, "centre_eV": -3.69, "lower_mark_eV": -5.7, "upper_mark_eV": -1.3}}, "states_at_the_fermi_level_per_eV_per_atom": 0.42, "mean_states_per_eV_per_atom_in_ranges_from_the_fermi_level": {"−1.5 to 0 eV": 0.7, "−0.3 to 0 eV": 0.48, "0 to 0.3 eV": 0.33, "0 to 1.5 eV": 0.57}, "shares_at_the_fermi_level_percent": {"Nb 4d": 71, "Sn 5p": 10, "Cu 3d": 8, "Sn 5s": 2, "the rest": 9}, "states_at_the_fermi_level_per_eV_per_atom_of_its_element": {"Nb 4d": 0.6, "Cu 3d": 0.13, "Sn 5s": 0.038, "Sn 5p": 0.16}}, "structure": {"cell": {"a": 3.954, "c": 4.387}, "sites": [["Nb", "2e", 0, 0.5, 0.5], ["Cu", "1a", 0, 0, 0], ["Sn", "1c", 0.5, 0.5, 0]], "relaxed_in": "r²SCAN", "starting_structure": "a calculated one from the Alexandria database"}, "ground_state": {"method": "r²SCAN", "program": "our DFT code", "energy_above_hull_meV_per_atom": 67, "magnetic_order": "none"}, "notes_on_the_results": {"notes": ["Within 1.5 eV of the Fermi level the density of states, per eV and atom and averaged over about 0.1 eV, is highest (0.98) at the upper end of that range. Within 1.5 eV of the Fermi level it is lowest (0.31) at +0.20 eV."]}, "run_times": {"this_property": ["Our DFT code, r²SCAN single point with density of states (4 atoms, 648 k-points, 4,335-point k-mesh for the density of states): 18 s on 4 vCPUs (AMD EPYC)."]}}